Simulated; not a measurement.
{"formula": "Ni3Cr2Sb(PO4)6", "space_group": "R3", "property": "magnetic moments under pressure", "method": {"name": "r²SCAN+U (U = 2.4 eV on Ni and 1 eV on Cr), from cells of slightly less and more volume with the shape and atoms relaxed, at 0 K", "program": "dft", "known_error": "In our tests of r²SCAN on three strongly magnetic metals, the net moment's fall with pressure was within 12% of the measured one in two of them, but three times too small in YFe₂, and in 29 crystals whose d ln m/d ln V was 1 or more, another meta-GGA found no magnetic order in half, and typically differed by a factor of two in the rest."}, "notes": ["The values leave out spin–orbit coupling.", "The remaining notes are on the crystal's structure and ground state.", "r²SCAN+U can choose the wrong magnetic order, or give one to a crystal that really has none."], "caution": "The crystal's structure or ground state is in some doubt; see the notes after the results.", "values": {"log_moment_slope_with_log_volume": 0.57, "hydrostatic_bulk_modulus_GPa": 142}, "structure": {"cell": {"a": 8.558, "c": 20.01}, "sites": [["Ni", "3a", 0, 0, 0], ["Ni", "3a", 0, 0, 0.2135], ["Ni", "3a", 0, 0, 0.498], ["Cr", "3a", 0, 0, 0.3566], ["Cr", "3a", 0, 0, 0.8607], ["Sb", "3a", 0, 0, 0.7116], ["P", "9b", 0.0061, 0.7074, 0.1055], ["P", "9b", 0.034, 0.3643, 0.2704], ["O", "9b", 0.0135, 0.2067, 0.6688], ["O", "9b", 0.0088, 0.8366, 0.7824], ["O", "9b", 0.006, 0.1765, 0.2874], ["O", "9b", 0.0042, 0.7966, 0.1688], ["O", "9b", 0.1313, 0.6715, 0.7086], ["O", "9b", 0.1447, 0.4572, 0.2108], ["O", "9b", 0.1617, 0.6664, 0.0937], ["O", "9b", 0.1676, 0.4879, 0.5937]], "relaxed_in": "r²SCAN+U (U = 2.4 eV on Ni and 1 eV on Cr)", "starting_structure": "a calculated one from the Materials Project"}, "ground_state": {"method": "r²SCAN+U", "program": "dft", "energy_above_hull_meV_per_atom": 120, "magnetic_order": "ferromagnetic", "kind_of_order_is_decided_in_this_method": false}, "notes_on_the_results": {"notes": ["With 2% less and more volume (steps of 0.02 in ln V), and the shape and atoms relaxed, in the same magnetic order, the pressure changes by +2.98 and −2.69 GPa, which is a bulk modulus of 142 GPa. Each 1% of volume changes a by 0.28% and c by 0.44%.", "The integral of the spin density's size, which is 0.34 μB per atom, changes by −1.07% when squeezed and by +1.19% when stretched, so d ln m/d ln V is 0.57. The net moment doesn't change.", "The remaining notes are on the crystal's structure and ground state.", "The magnetic order is undecided, since the lowest states are too close to rank with confidence.", "The ground state's Fermi level lies about 0.1 eV below a gap of about 1.9 eV, with 1 hole between them for every 36 atoms. A functional without exact exchange, or a high symmetry, can spread out a carrier that the real crystal traps.", "The crystal comes out as a metal with its U, which suits insulators: a U favours moments, and an order of charges or orbitals that would open a gap can be missed."]}, "run_times": {"this_property": ["r²SCAN+U relaxation in a fixed cell, 5 runs (36 atoms, 6×6×6 k-mesh, spin-polarised): from 2.5 min (7 steps) to 7.6 min (5 steps) on 16 vCPUs, summing to 23 min."]}}